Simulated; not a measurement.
{"formula": "CaMoO4", "space_group": "I4_1/a", "property": "the gap and the moments in a hybrid functional", "method": {"name": "a hybrid functional, starting from the crystal as relaxed in r²SCAN", "program": "dft", "settings": {"hybrid": "r2SCAN0"}, "run_in": "r²SCAN0", "as_run": ["The DFT code calculated the crystal as relaxed in r²SCAN, with no atom moved, in r²SCAN0, which has 25% exact exchange at every range, with the rest of exchange and correlation from r²SCAN."], "in_general": "Bands and any moments are made self-consistent in the hybrid from the ground state's magnetic order, with atoms held and without spin–orbit coupling. The less a crystal screens, the more exact exchange it needs. In our tests against 125 nonmagnetic solids' measured gaps, HSE06 was mostly nearer where PBE0 gave under 5 eV, which averaged 0.5 too wide. PBE0 was nearer above. Beyond 6.5 eV both fell short. The DFT code gives the levels and the moments, and our own scripts find the band edges among them."}, "notes": ["The DFT code calculated the crystal as relaxed in r²SCAN, with no atom moved, in r²SCAN0, which has 25% exact exchange at every range, with the rest of exchange and correlation from r²SCAN."], "structure": {"origin_choice": 2, "cell": {"a": 5.226, "c": 11.383}, "sites": [["Ca", "4a", 0, 0.25, 0.125], ["Mo", "4b", 0, 0.25, 0.625], ["O", "16f", 0.1506, 0.0075, 0.7097]], "relaxed_in": "r²SCAN", "starting_structure": "a measured one from the Crystallography Open Database"}, "values": {"band_gap_by_r²SCAN0_in_eV": 5.94}, "notes_on_the_results": {"notes": ["Band gap (r²SCAN0): 5.94 eV, direct, at Γ. r²SCAN's own gap is 3.80 eV, and direct."]}, "run_times": {"this_calculation": ["r²SCAN0 single point with band energies (12 atoms, 32 k-points, bands at 2 k-points): 22 s on 16 vCPUs (AMD EPYC)."]}}